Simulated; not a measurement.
{"film": "Mo", "face": "Mo(110)", "precursor": "MoH2(EtCp)2", "co_reactants": ["chd"], "abbreviations": {"EtCpH": "1-ethylcyclopentadiene, C7H10", "EtCp": "ethylcyclopentadienyl, C7H9", "chd": "1,3-cyclohexadiene, C6H8", "C6H6": "benzene, C6H6"}, "about": "A calculated cycle of thermal atomic layer deposition (ALD), in growth on one face of the film itself, so it says nothing of nucleation on another material. Its values are calculated, and use a measurement only where they say so. The precursor and the process may never have been tried, and volatility wasn't calculated. * marks an adsorbed species, (g) a gas and (s) a solid. Formulas show which atoms are joined, and no multiple bonds.", "caveat": "In rev-vdW-DF2's tests of this slab with Cl, CO and an adatom, a finer k-mesh than the energies' moved an energy of adsorption by up to 0.03 eV (1.5%), a wider cell (where the site was the same) by 0.02 eV (0.8%), and more held layers by 0.02 eV (0.9%), where the percentages are of those energies' mean size. ", "series": ["Thermal ALD on Mo(110) with chd, in which the metal's precursor changes", "Thermal ALD on Mo(110) from MoH2(EtCp)2, in which the co-reactant changes", "Thermal ALD from MoH2(EtCp)2 and chd, in which the film or its face changes"], "conditions": "MoH2(EtCp)2 at 10 Pa for 2 s, then chd at 100 Pa for 10 s, each followed by 5 s in vacuum.", "method": {"slab": "The slab was cut from the crystal at rev-vdW-DF2's lattice (a = 3.149 Å), and is 6.7 Å thick, with its lowest 50% of atoms held.", "dft": "Plane-wave PAW DFT in our DFT code. Each adsorbed fragment and each step was calculated alone on a slab about 11 to 14 Å wide. Learned potentials proposed poses and paths, and rev-vdW-DF2 gave the structures and the adsorbates' harmonic vibrations. r²SCAN+rVV10, optB88-vdW and RPBE are single points on those. optB88-vdW is close kin to rev-vdW-DF2, so their agreement shows little. RPBE has no dispersion, and can leave a molecule unbound on those structures, which acts as a false barrier to its landing, so its kinetics means little for bulky precursors.", "network": "The steps were listed by rule: the loss of each ligand, the scissions of small fragments, chosen transfers of H and of ligands, and the ways to volatile products. A step outside that list may be faster. A metal complex or silane that any of our cycles doses is taken only in the pose in which it lands, even where a step makes it on the face. Some have a form that is lower by 0.2 to about 2 eV, so such a step can be far too slow. A larger ligand breaks down only by the one or two routes that a rough search with the learned potential PET-MAD found easiest, and takes H in one order. That choice matters: for one Ru precursor, adding other cycles' carbon fragments cut the growth 7 to 600 times, and the precursor's own deposition thousands of times.", "rates": "Harmonic transition-state theory, on the adsorbates' own modes less a saddle's lowest, with those under 50 cm⁻¹ raised to that, and ideal gases with their full entropy. There's no tunnelling, and equivalent paths count once. Diffusion and a molecule's landing in its adsorbed state are assumed to have no barrier. An atom joins or leaves a solid, with no barrier, as a bare adatom. On a flat face a lone one usually lies well above the solid, so the last ligand may leave more easily at a real step or island. A metal atom can also do so with one of the face's O, as at a kink, and in a further run with one halogen. Either can give etching, which may or may not be real. Where DFT's layers of a compound film's own elements, or of Al or Zn, gather into islands, atoms also pass straight between those and the solids, which can speed etching as well as growth, though a step's values are a lone adatom's. Other atoms first have to leave theirs.", "simulation": "Our own mean-field rate equations, with 15 sites a nm² and nothing fitted to measurements, ran from the clean face for up to 100 cycles. Residues can go on building up for thousands, so even a growth that isn't marked as still changing may later fall, or stop. By-products never return, one with a metal, Si or B but no C or H leaves no faster than its vapour pressure in that functional allows (where it isn't also a reactant, and the calculated solids and 100 Pa of O2 can make it up; RPBE's is often many powers of ten above the others', and can give false etching), and the face keeps its structure. In a cycle, residues stay on top and block the face, and a solid that their chemical potentials favour is only noted. The precursor was also run by itself, on the steps that all its cycles on this face share, and once more with its metal's carbides, nitrides, oxides and phosphides free to grow and one atomic layer of the film within reach. Any carbon of its own can also become graphite, with no barrier, in a third such run, and in no other. In those three its own O, and its N except on a nitride, are crowded as its other fragments are. No other solid has a surface of its own, so the model can miss the growth of an oxide that ends a real window. The cycles ended sooner only where they repeated exactly, or were very slow to integrate. Any others are marked as still changing if their deposit varied by over 5% plus 0.005 atoms a nm² in the last 30, unless they swing. A swing's mean can depend on the time steps. Bare foreign adatoms that are under 1e-20 a site name no solid, unless the face also holds islands of them, or bare carbon chains.", "crowding": "A fragment's binding weakens as in DFT's layers of it, or of one with the same two or more atoms other than H, and steeply beyond the densest, which a small cell can make too sharp for a large ligand. Any other, and NH3, is raised by the layer's spreading pressure times its van der Waals footprint, and if it's volatile by at most its binding. Any attraction in DFT's layers is left out, unless single atoms gather into islands. A gas with a calculated vapour pressure counts as volatile above 1e-4 Pa, a sharp switch that can itself start or stop the growth. Only this cycle's own layers lend their curves, so another cycle on this face may crowd the same fragment differently. A molecule that may lie on top of the layer takes almost no room, so one that evaporates slowly can pile up past a layer. A metal complex's saddle is raised as its reactants are, and any other by the mean of its two sides. There are no hydrogen bonds between unlike species, so NH3 and H2O are hindered too much. In 5678 of our rev-vdW-DF2 calculations of a fragment or a saddle in a layer of another, made after this rule was chosen, the mean rise was 0.52 eV, and 0.80 eV by this rule, whose mean error was 0.50 eV (77% of the rises' mean size). 40% of those layers were of O, CO, Cl or F, and 75% on pure metals. A full layer can jam, since a step's products need their whole size in it, which can give a false lack of growth. Growth can be very sensitive to those sizes: making one residue 7% smaller cut one cycle's a hundredfold, and giving fragments that differ only in H their own sizes, in place of one, moved some onsets by over 200 K, in several functionals alike. The model also assumes that H crowds only H, that bare metal atoms crowd only each other, that a co-reactant's own O, N, halogen, Si, B, Al or Zn species crowd only each other (but for O beside a halide or oxide precursor), and that all the rest crowd each other. In DFT's layers those groups do crowd each other. The assumption stands in for a real layer's defects and for reactions on top of it, so the groups' amounts can add up to more than a real face holds. One further run has a single group. Where a layer was calculated in two cells, and its lone fragment binds more strongly in the wider one than in the narrower, that gain counts as part of the crowding here, also for the fragments that take its curve, and so isn't in the printed steps."}, "checks_against_measurements": ["This model missed our pass mark against published processes (70% of each outcome right, and temperatures within 50 K, better than guessing their median and 75% in order). So did an earlier version, whose cases guided its changes. It ran at its own doses, on flat faces, and is fitted to no case, but wasn't built blind to any. Growth counted, self-limited or not, at any temperature that the paper tried, unless one foreign solid stayed favoured. The figures are rev-vdW-DF2's. Its new cases are too few for a pass. Of 6 processes that grew the metal, it grew it in 3, but all of those are just old cases with one more dose. In 6 that grew an oxide or a nitride, it grew no metal, but nothing else either. For 7 precursors, its temperatures of decomposition were a mean 219 K from the published ones (42% of the absolute temperature; +162 K with its sign), or 120 K (23%; +40 K) if their carbon can become graphite, against 85 K for guessing their median. Many of the published ones are only upper bounds, and one is disputed. On the old cases, which are no test of the changes, it grew the metal in 19 of the 24 that did (RPBE in 4, and rev-vdW-DF2 in 2 if every adsorbate crowds every other), and wrongly in 3 of the 11 that didn't. It was off by 78 K (16%; +58 K) in 18 lowest reported temperatures of growth, against 47 K for guessing, and by 267 K (50%; +255 K) in 8 of decomposition, or 126 K (24%; +37 K) with graphite, against 86 K. Temperatures outside 50 to 650 °C count as those ends, and without graphite 9 of the 15 precursors didn't decompose below 650 °C. Most of the processes that grew the metal burn the ligands of Ru, Rh or Ir, and none confirms the model's growth from a chloride, or of a silicide or an aluminide.", "Against the tabulated enthalpies of 26 whole reactions of 12 precursors (halides, carbonyls and RuO₄), for each molecule of precursor, the mean absolute error was 1.57 eV (47% of the mean size) in rev-vdW-DF2, 1.59 (47%) in r²SCAN+rVV10, 1.94 (57%) in optB88-vdW and 1.76 (52%) in RPBE. Every one was too far uphill in every method, so the methods' spread doesn't show this error. VASP repeated three of them in all but RPBE, and was a further 0.05 to 0.36 eV uphill (2% to 13% of the error). In rev-vdW-DF2, 93 differences between them of over 0.3 eV (5.1 on average) were 15% off, and 95% had the right sign. So rev-vdW-DF2 missed our pass mark (0.5 eV and 15%). For 3 that burn two precursors' ligands, the mean absolute error was 5.53 eV (8.9% of the mean size) in rev-vdW-DF2, 4.46 (7.1%) in r²SCAN+rVV10, 5.67 (9.1%) in optB88-vdW and 4.88 (7.8%) in RPBE. So rev-vdW-DF2 missed our pass mark (the same).", "Against 15 barriers of small molecules on Ru, Rh, Ir and NiAl, derived from measurements (three are those of functionals that match molecular beams, one of them RPBE), the mean absolute error was 0.41 eV (46% of the mean size) in rev-vdW-DF2, 0.50 (55%) in r²SCAN+rVV10, 0.35 (39%) in optB88-vdW and 0.16 (18%) in RPBE. On average rev-vdW-DF2 put the 7 from the gas 0.56 eV (77%) too low, the 5 splittings on the surface 0.29 eV (31%) too low and the 3 recombinations 0.28 eV (22%) too high. In rev-vdW-DF2, 29 differences between them of over 0.2 eV (0.87 on average) were 58% off, and 86% had the right sign. So rev-vdW-DF2 missed our pass mark (0.2 eV and 25%, with differences under 50% off and 85% right in sign). RPBE met it. Trends between faces are barely tested. No measured case had a halogen, a precursor or a large ligand, or was on Mo or a silicide.", "Against 9 binding energies of H, O and small molecules on Ru, Rh and Ir, derived from measurements, the mean absolute error was 0.33 eV (29% of the mean size) in rev-vdW-DF2, 0.49 (43%) in r²SCAN+rVV10, 0.33 (29%) in optB88-vdW and 0.29 (25%) in RPBE. In rev-vdW-DF2, all of them were too strong. RPBE's error is mostly that of NH₃ and two alkanes, which it binds too weakly or not at all. In rev-vdW-DF2, 7 differences between them of over 0.2 eV (0.61 on average) were 25% off, and 100% had the right sign. So rev-vdW-DF2 missed our pass mark (0.2 eV and 25%, with differences under 50% off and 85% right in sign). Trends between faces are barely tested. No measured case had a halogen, a precursor or a large ligand, or was on Mo or a compound."], "this_network": {"fragments": 85, "steps": {"with a saddle": 106, "with no saddle on their lowest proposed path": 1, "with an estimated top": 5, "dropped, since a fragment of theirs falls apart by itself": 1}, "layers": 7}, "how_steps_are_given": "Each functional's list is the reaction energy and the barrier (electronic, in eV), and log10 of the rate constant per second at 200, 300 and 400 °C. All are for the bare face, and count from reactants that lie apart, so crowding changes them. A rate is the constant times each reactant's coverage, and a landing's is for one site at its dose's pressure. The bonds and the prefactor are rev-vdW-DF2's, and the prefactor goes with the electronic barrier at 300 °C. The lists of fastest steps rank only scissions, chosen transfers and desorption, and not additions or most other reverse steps, which may be faster.", "cycle": {"simulation": "rev-vdW-DF2's at 400 °C", "outcome": "no growth of Mo, with solid C favoured", "route": "A closed route for one unit of film, which doesn't run at any useful rate. It's pieced together from the commonest steps in any of that simulation's cycles, with a preference for taking up a co-reactant and for ordinary by-products.", "net": {"reaction": "MoH2(EtCp)2(g) + 4 chd(g) → Mo(s) + 4 C6H6(g) + 7 C2H4(g)", "electronic energy, and free energy at 200, 300 and 400 °C with each gas at 1 bar, in eV": {"rev-vdW-DF2": [1.76, -3.15, -4.1, -5.04], "r²SCAN+rVV10": [2.1, -2.8, -3.75, -4.69], "optB88-vdW": [1.37, -3.54, -4.49, -5.43], "RPBE": [-0.21, -5.11, -6.06, -7.0]}, "agreement": "The functionals agree on the sign at 300 °C, where they differ by up to 2.31 eV, or 50% of its mean size.", "by_other_methods": {"about": "Enthalpy at 298 K, partly from measurement. The gases and the solid's free atoms are in each method, in Gaussians, with rev-vdW-DF2's vibrations. The atoms condense by their elements' measured enthalpies of sublimation (CRC Handbook, 2000), and a compound forms from its elements in rev-vdW-DF2. It has no spin–orbit coupling, whose lowering of a heavy atom would put deposition further downhill. No rate or simulation uses it. Against the tabulated enthalpies of 12 reductions of gaseous halides and oxides by H₂, the mean absolute error was 0.46 eV (20% of the mean size) in ωB97M-V, 0.55 (23%) in ωB97M(2) and 0.35 (15%) in CCSD(T). So ωB97M-V missed our pass mark (0.5 eV and 15%). On the 26 reactions by which the slabs' methods were checked, the mean absolute error was 0.72 eV (21% of the mean size) in ωB97M-V, 0.85 (25%) in ωB97M(2) and 0.32 (9.4%) in CCSD(T). On the 3 that burn ligands, the mean absolute error was 1.68 eV (2.7% of the mean size) in ωB97M-V, 1.68 (2.7%) in ωB97M(2) and 0.32 (2.1%) in CCSD(T) (on the 1 that gave a value). No scored case had Rh or Ir.", "enthalpy_at_25_°C_eV": {"CCSD(T)": 1.23, "ωB97M-V": 0.92, "ωB97M(2)": 1.64}}}, "doses": [{"dose": "MoH2(EtCp)2", "sum": "MoH2(EtCp)2(g) + 8 H* → Mo(s) + 7 C2H4(g)", "steps": [{"step": "MoH2(EtCp)2(g) → MoH2(EtCp)2*", "rev-vdW-DF2": [-4.77, 0.0, 3.7, 3.6, 3.6], "r²SCAN+rVV10": [-5.22, 0.0, 3.7, 3.6, 3.6], "optB88-vdW": [-4.59, 0.0, 3.7, 3.6, 3.6], "RPBE": [-2.17, 0.0, 3.7, 3.6, 3.6]}, {"step": "MoH2(EtCp)2* → MoH(EtCp)2* + H*, with no saddle by assumption", "note": "Many starts of MoH2(EtCp)2* fell apart as they relaxed on the learned potential PET-MAD, so the simulation lets it split and rejoin with no saddle, beside any path that has one. DFT didn't test that.", "reaction_energy_eV": {"rev-vdW-DF2": -0.23, "r²SCAN+rVV10": -0.28, "optB88-vdW": -0.23, "RPBE": 0.01}}, {"step": "MoH(EtCp)2* → Mo(EtCp)2* + H*", "rev-vdW-DF2": [-0.23, 0.12, 12.3, 12.5, 12.7], "r²SCAN+rVV10": [-0.26, 0.16, 11.9, 12.2, 12.3], "optB88-vdW": [-0.21, 0.11, 12.5, 12.6, 12.7], "RPBE": [-0.17, 0.04, 13.0, 13.1, 13.1], "bonds_at_the_saddle": "Mo–H 2.50 Å", "log10_prefactor": 13.6}, {"step": "Mo(EtCp)2* → Mo(cyclo[C(CHCH3)CHCHCHCH])(EtCp)* + H*", "rev-vdW-DF2": [-0.56, 0.54, 8.2, 9.1, 9.7], "r²SCAN+rVV10": [-0.62, 0.57, 8.0, 8.8, 9.5], "optB88-vdW": [-0.51, 0.59, 7.7, 8.6, 9.3], "RPBE": [-0.56, 0.56, 8.0, 8.9, 9.5], "bonds_at_the_saddle": "C–H 1.57 Å", "log10_prefactor": 13.8}, {"step": "Mo(cyclo[C(CHCH3)CHCHCHCH])(EtCp)* → Mo(EtCp)* + cyclo[C(CHCH3)CHCHCHCH]*", "rev-vdW-DF2": [-0.08, 0.56, 7.5, 8.5, 9.3], "r²SCAN+rVV10": [-0.16, 0.6, 7.1, 8.2, 9.0], "optB88-vdW": [0.02, 0.51, 8.0, 9.0, 9.6], "RPBE": [0.46, 0.49, 8.3, 9.2, 9.8], "bonds_at_the_saddle": "Mo–C 3.19 Å", "log10_prefactor": 13.5}, {"step": "Mo(EtCp)* → Mo(cyclo[C(CHCH3)CHCHCHCH])* + H*", "rev-vdW-DF2": [-0.63, 0.27, 11.0, 11.3, 11.5], "r²SCAN+rVV10": [-0.76, 0.28, 10.9, 11.2, 11.5], "optB88-vdW": [-0.54, 0.33, 10.3, 10.7, 11.1], "RPBE": [-0.39, 0.36, 10.0, 10.5, 10.8], "bonds_at_the_saddle": "C–H 1.48 Å", "log10_prefactor": 13.7}, {"step": "Mo(cyclo[C(CHCH3)CHCHCHCH])* → Mo* + cyclo[C(CHCH3)CHCHCHCH]*", "rev-vdW-DF2": [-0.04, 0.18, 11.1, 11.5, 11.7], "r²SCAN+rVV10": [-0.01, 0.22, 10.6, 11.0, 11.4], "optB88-vdW": [-0.12, 0.12, 11.7, 12.0, 12.2], "RPBE": [-0.2, 0.11, 11.9, 12.1, 12.2], "bonds_at_the_saddle": "Mo–C 3.06 Å", "log10_prefactor": 13.0}, {"step": "cyclo[C(CHCH3)CHCHCHCH]* → cyclo[C(CHCH2)CHCHCHCH]* + H*", "times": "2", "rev-vdW-DF2": [-0.79, 0.33, 10.6, 11.0, 11.3], "r²SCAN+rVV10": [-0.88, 0.3, 10.9, 11.2, 11.5], "optB88-vdW": [-0.74, 0.41, 9.8, 10.3, 10.7], "RPBE": [-0.67, 0.39, 10.0, 10.5, 10.9], "bonds_at_the_saddle": "C–H 1.51 Å", "log10_prefactor": 13.9}, {"step": "cyclo[C(CHCH2)CHCHCHCH]* → cyclo[C(CHCH)CHCHCHCH]* + H*", "times": "2", "rev-vdW-DF2": [-0.38, 0.72, 6.7, 7.8, 8.6], "r²SCAN+rVV10": [-0.45, 0.72, 6.7, 7.8, 8.6], "optB88-vdW": [-0.33, 0.79, 5.9, 7.1, 8.0], "RPBE": [-0.32, 0.76, 6.2, 7.4, 8.2], "bonds_at_the_saddle": "C–H 1.45 Å", "log10_prefactor": 14.1}, {"step": "cyclo[C(CHCH)CHCHCHCH]* → cyclo[C(CHC)CHCHCHCH]* + H*", "times": "2", "rev-vdW-DF2": [-0.25, 0.64, 7.3, 8.4, 9.1], "r²SCAN+rVV10": [-0.31, 0.71, 6.6, 7.8, 8.6], "optB88-vdW": [-0.25, 0.63, 7.5, 8.5, 9.2], "RPBE": [-0.24, 0.62, 7.5, 8.6, 9.3], "bonds_at_the_saddle": "C–H 1.72 Å", "log10_prefactor": 14.0}, {"step": "cyclo[C(CHC)CHCHCHCH]* → cyclo[C(CC)CHCHCHCH]* + H*", "times": "2", "rev-vdW-DF2": [-0.19, 0.79, 6.1, 7.4, 8.3], "r²SCAN+rVV10": [-0.27, 0.79, 6.1, 7.3, 8.2], "optB88-vdW": [-0.15, 0.85, 5.4, 6.8, 7.8], "RPBE": [-0.15, 0.84, 5.6, 6.9, 7.9], "bonds_at_the_saddle": "C–H 1.52 Å", "log10_prefactor": 14.3}, {"step": "cyclo[C(CC)CHCHCHCH]* → CHCHCHCHCCC*", "times": "2", "rev-vdW-DF2": [-0.13, 0.93, 4.0, 5.6, 6.8], "r²SCAN+rVV10": [-0.21, 0.94, 3.9, 5.6, 6.7], "optB88-vdW": [-0.09, 0.98, 3.5, 5.3, 6.5], "RPBE": [-0.11, 0.97, 3.6, 5.3, 6.5], "bonds_at_the_saddle": "C–C 2.00 Å", "log10_prefactor": 13.8}, {"step": "CHCHCHCHCCC* → CCHCHCHCCC* + H*", "times": "2", "rev-vdW-DF2": [-0.43, 0.42, 9.8, 10.4, 10.9], "r²SCAN+rVV10": [-0.51, 0.44, 9.7, 10.3, 10.8], "optB88-vdW": [-0.43, 0.45, 9.5, 10.2, 10.7], "RPBE": [-0.44, 0.44, 9.6, 10.3, 10.8], "bonds_at_the_saddle": "C–H 1.55 Å", "log10_prefactor": 14.1}, {"step": "CCHCHCHCCC* → CCCHCHCCC* + H*", "times": "2", "rev-vdW-DF2": [-0.52, 0.51, 8.5, 9.3, 9.8], "r²SCAN+rVV10": [-0.63, 0.48, 8.8, 9.5, 10.0], "optB88-vdW": [-0.48, 0.57, 7.9, 8.8, 9.4], "RPBE": [-0.45, 0.61, 7.4, 8.4, 9.1], "bonds_at_the_saddle": "C–H 1.51 Å", "log10_prefactor": 13.8}, {"step": "CCCHCHCCC* → CCHCHCC* + C2*", "times": "2", "rev-vdW-DF2": [-0.55, 1.05, 2.3, 4.2, 5.5], "r²SCAN+rVV10": [-0.58, 1.12, 1.5, 3.5, 5.0], "optB88-vdW": [-0.6, 1.03, 2.5, 4.3, 5.7], "RPBE": [-0.58, 1.09, 1.8, 3.8, 5.2], "bonds_at_the_saddle": "C–C 2.22 Å", "log10_prefactor": 13.4}, {"step": "CCHCHCC* → CHCC* + CHC*", "times": "2", "rev-vdW-DF2": [-0.28, 1.07, 2.7, 4.6, 5.9], "r²SCAN+rVV10": [-0.41, 1.03, 3.1, 4.9, 6.1], "optB88-vdW": [-0.2, 1.16, 1.7, 3.7, 5.1], "RPBE": [-0.21, 1.17, 1.6, 3.6, 5.1], "bonds_at_the_saddle": "C–C 1.90 Å", "log10_prefactor": 13.9}, {"step": "CHCC* → C2* + CH*", "times": "2", "rev-vdW-DF2": [-0.85, 0.48, 8.3, 9.1, 9.8], "r²SCAN+rVV10": [-0.97, 0.49, 8.2, 9.1, 9.7], "optB88-vdW": [-0.89, 0.47, 8.4, 9.2, 9.8], "RPBE": [-0.89, 0.48, 8.3, 9.2, 9.8], "bonds_at_the_saddle": "C–C 1.95 Å", "log10_prefactor": 13.4}, {"step": "C2* + H* → CHC*", "times": "4", "rev-vdW-DF2": [0.15, 1.15, 1.3, 3.4, 4.9], "r²SCAN+rVV10": [0.21, 1.24, 0.4, 2.6, 4.2], "optB88-vdW": [0.14, 1.19, 0.9, 3.0, 4.6], "RPBE": [0.1, 1.15, 1.3, 3.4, 4.9], "bonds_at_the_saddle": "C–H 1.39 Å", "log10_prefactor": 13.5}, {"step": "CHC* + H* → C2H2*", "times": "6", "rev-vdW-DF2": [0.03, 1.1, 2.0, 4.1, 5.5], "r²SCAN+rVV10": [0.08, 1.2, 1.0, 3.2, 4.8], "optB88-vdW": [0.01, 1.11, 1.9, 4.0, 5.4], "RPBE": [-0.01, 1.1, 2.0, 4.1, 5.5], "bonds_at_the_saddle": "C–H 1.69 Å", "log10_prefactor": 13.8}, {"step": "2 CH* → C2H2*", "rev-vdW-DF2": [0.02, 1.09, 0.9, 3.0, 4.4], "r²SCAN+rVV10": [0.13, 1.2, -0.2, 2.1, 3.7], "optB88-vdW": [0.04, 1.1, 0.8, 2.9, 4.4], "RPBE": [0.05, 1.12, 0.7, 2.8, 4.3], "bonds_at_the_saddle": "C–C 2.02 Å", "log10_prefactor": 12.6}, {"step": "C2H2* + H* → CH2CH*", "times": "7", "rev-vdW-DF2": [1.13, 1.17, -0.2, 2.1, 3.7], "r²SCAN+rVV10": [1.24, 1.27, -1.2, 1.3, 3.0], "optB88-vdW": [1.1, 1.16, -0.1, 2.2, 3.8], "RPBE": [1.1, 1.15, 0.1, 2.3, 3.9], "bonds_at_the_saddle": "C–H 1.18 Å", "log10_prefactor": 12.4}, {"step": "CH2CH* + H* → C2H4*", "times": "7", "rev-vdW-DF2": [0.47, 0.91, 3.4, 5.1, 6.3], "r²SCAN+rVV10": [0.52, 0.99, 2.6, 4.4, 5.8], "optB88-vdW": [0.44, 0.92, 3.3, 5.1, 6.3], "RPBE": [0.41, 0.89, 3.6, 5.3, 6.5], "bonds_at_the_saddle": "C–H 1.61 Å", "log10_prefactor": 13.1}, {"step": "C2H4* → C2H4(g)", "times": "7", "rev-vdW-DF2": [1.79, 1.79, -2.3, 1.1, 3.4], "r²SCAN+rVV10": [2.04, 2.04, -4.9, -1.0, 1.6], "optB88-vdW": [1.66, 1.66, -0.9, 2.2, 4.4], "RPBE": [0.95, 0.95, 6.7, 8.5, 9.7], "log10_prefactor": 16.9}, {"step": "Mo* → Mo(s)", "reaction_energy_eV": {"rev-vdW-DF2": -1.12, "r²SCAN+rVV10": -1.18, "optB88-vdW": -1.03, "RPBE": -0.99}}]}, {"dose": "chd", "sum": "4 chd(g) → 4 C6H6(g) + 8 H*", "steps": [{"step": "chd(g) → chd*", "times": "4", "rev-vdW-DF2": [-2.67, 0.0, 5.0, 4.9, 4.9], "r²SCAN+rVV10": [-3.04, 0.0, 5.0, 4.9, 4.9], "optB88-vdW": [-2.45, 0.0, 5.0, 4.9, 4.9], "RPBE": [-1.0, 0.0, 5.0, 4.9, 4.9]}, {"step": "chd* → cyclo[CH2CHCHCHCHCH]* + H*", "times": "4", "rev-vdW-DF2": [-0.6, 0.24, 11.7, 12.0, 12.2], "r²SCAN+rVV10": [-0.64, 0.27, 11.3, 11.7, 11.9], "optB88-vdW": [-0.58, 0.27, 11.3, 11.7, 11.9], "RPBE": [-0.53, 0.29, 11.2, 11.5, 11.8], "bonds_at_the_saddle": "C–H 1.52 Å", "log10_prefactor": 14.1}, {"step": "cyclo[CH2CHCHCHCHCH]* → C6H6* + H*", "times": "4", "rev-vdW-DF2": [-0.84, 0.1, 12.9, 13.0, 13.0], "r²SCAN+rVV10": [-0.87, 0.12, 12.7, 12.8, 12.9], "optB88-vdW": [-0.87, 0.12, 12.7, 12.8, 12.9], "RPBE": [-0.83, 0.11, 12.8, 12.9, 12.9], "bonds_at_the_saddle": "C–H 1.43 Å", "log10_prefactor": 13.8}, {"step": "C6H6* → C6H6(g)", "times": "4", "rev-vdW-DF2": [2.52, 2.52, -10.3, -5.6, -2.4], "r²SCAN+rVV10": [2.8, 2.8, -13.3, -8.1, -4.5], "optB88-vdW": [2.33, 2.33, -8.3, -4.0, -1.0], "RPBE": [0.94, 0.94, 6.4, 8.2, 9.4], "log10_prefactor": 16.5}]}]}, "competing_reactions": {"fastest_steps_of_each_reactant_and_ligand": {"MoH2(EtCp)2*": [{"step": "MoH2(EtCp)2* → MoH(EtCp)2* + H*, with no saddle by assumption", "values": "as above"}, {"step": "MoH2(EtCp)2* → MoH(EtCp)2* + H*", "rev-vdW-DF2": [-0.23, 0.16, 12.0, 12.3, 12.4], "r²SCAN+rVV10": [-0.28, 0.18, 11.8, 12.1, 12.3], "optB88-vdW": [-0.23, 0.16, 12.0, 12.2, 12.4], "RPBE": [0.01, 0.21, 11.4, 11.8, 12.0], "bonds_at_the_saddle": "Mo–H 2.29 Å", "log10_prefactor": 13.6}, {"step": "MoH2(EtCp)2* → MoH2(cyclo[C(CHCH3)CHCHCHCH])(EtCp)* + H*", "rev-vdW-DF2": [-0.75, 0.3, 10.7, 11.0, 11.3], "r²SCAN+rVV10": [-0.9, 0.3, 10.7, 11.1, 11.3], "optB88-vdW": [-0.67, 0.35, 10.2, 10.6, 11.0], "RPBE": [-0.26, 0.48, 8.8, 9.5, 10.0], "bonds_at_the_saddle": "C–H 1.46 Å", "log10_prefactor": 13.7}, {"step": "MoH2(EtCp)2* → MoH2(EtCp)2(g)", "rev-vdW-DF2": [4.77, 4.77, -33.8, -24.7, -18.4], "r²SCAN+rVV10": [5.22, 5.22, -38.6, -28.7, -21.8], "optB88-vdW": [4.59, 4.59, -31.9, -23.1, -17.0], "RPBE": [2.17, 2.17, -6.1, -1.9, 1.1], "log10_prefactor": 17.2}], "chd*": [{"step": "chd* → cyclo[CH2CHCHCHCHCH]* + H*", "values": "as above"}, {"step": "chd* → chd(g)", "rev-vdW-DF2": [2.67, 2.67, -10.8, -5.8, -2.3], "r²SCAN+rVV10": [3.04, 3.04, -14.8, -9.1, -5.1], "optB88-vdW": [2.45, 2.45, -8.4, -3.8, -0.6], "RPBE": [1.0, 1.0, 7.0, 8.9, 10.2], "log10_prefactor": 17.7}], "(EtCp)*": [{"step": "(EtCp)* → cyclo[C(CHCH3)CHCHCHCH]* + H*", "rev-vdW-DF2": [-0.65, 0.12, 12.7, 12.7, 12.7], "r²SCAN+rVV10": [-0.78, 0.1, 12.9, 12.9, 12.9], "optB88-vdW": [-0.57, 0.17, 12.2, 12.3, 12.4], "RPBE": [-0.25, 0.35, 10.3, 10.8, 11.1], "bonds_at_the_saddle": "C–H 1.47 Å", "log10_prefactor": 13.8}, {"step": "(EtCp)* → cyclo[C(CH2CH2)CHCHCHCH]* + H*", "rev-vdW-DF2": [-0.56, 0.66, 6.9, 7.8, 8.5], "r²SCAN+rVV10": [-0.67, 0.68, 6.7, 7.6, 8.3], "optB88-vdW": [-0.47, 0.73, 6.2, 7.2, 8.0], "RPBE": [-0.12, 0.99, 3.4, 4.9, 6.0], "bonds_at_the_saddle": "C–H 1.56 Å", "log10_prefactor": 13.6}]}, "the_precursor_alone": {"about": "One dose and purge of the precursor on the clean face at 400 °C, in rev-vdW-DF2's simulation.", "gases_given_off_less_taken_up_per_nm2": {"H2(g)": 13, "MoH2(EtCp)2(g)": -1.6}, "left_on_each_nm2": {"CCCHCHCCC*": 2.4, "C2*": 1.9, "C*": 0.47, "CCCHCHCC*": 0.097}, "one_of_its_routes": "MoH2(EtCp)2(g) → Mo(s) + 2 CCCHCHCCC* + 8 H2(g)", "steps": [{"step": "MoH2(EtCp)2(g) → MoH2(EtCp)2*", "values": "as above"}, {"step": "MoH2(EtCp)2* → MoH(EtCp)2* + H*, with no saddle by assumption", "values": "as above"}, {"step": "MoH(EtCp)2* → Mo(EtCp)2* + H*", "values": "as above"}, {"step": "Mo(EtCp)2* → Mo(cyclo[C(CHCH3)CHCHCHCH])(EtCp)* + H*", "values": "as above"}, {"step": "Mo(cyclo[C(CHCH3)CHCHCHCH])(EtCp)* → Mo(EtCp)* + cyclo[C(CHCH3)CHCHCHCH]*", "values": "as above"}, {"step": "Mo(EtCp)* → Mo(cyclo[C(CHCH3)CHCHCHCH])* + H*", "values": "as above"}, {"step": "Mo(cyclo[C(CHCH3)CHCHCHCH])* → Mo* + cyclo[C(CHCH3)CHCHCHCH]*", "values": "as above"}, {"step": "cyclo[C(CHCH3)CHCHCHCH]* → cyclo[C(CHCH2)CHCHCHCH]* + H*", "times": "2", "values": "as above"}, {"step": "cyclo[C(CHCH2)CHCHCHCH]* → cyclo[C(CHCH)CHCHCHCH]* + H*", "times": "2", "values": "as above"}, {"step": "cyclo[C(CHCH)CHCHCHCH]* → cyclo[C(CHC)CHCHCHCH]* + H*", "times": "2", "values": "as above"}, {"step": "cyclo[C(CHC)CHCHCHCH]* → cyclo[C(CC)CHCHCHCH]* + H*", "times": "2", "values": "as above"}, {"step": "cyclo[C(CC)CHCHCHCH]* → CHCHCHCHCCC*", "times": "2", "values": "as above"}, {"step": "CHCHCHCHCCC* → CCHCHCHCCC* + H*", "times": "2", "values": "as above"}, {"step": "CCHCHCHCCC* → CCCHCHCCC* + H*", "times": "2", "values": "as above"}, {"step": "2 H* → H2*, with no saddle by assumption", "times": "8", "note": "Many starts of H2* fell apart as they relaxed on the learned potential PET-MAD, so the simulation lets it split and rejoin with no saddle, beside any path that has one. DFT didn't test that.", "reaction_energy_eV": {"rev-vdW-DF2": 1.01, "r²SCAN+rVV10": 1.13, "optB88-vdW": 0.99, "RPBE": 0.95}}, {"step": "H2* → H2(g)", "times": "8", "rev-vdW-DF2": [0.4, 0.4, 10.5, 11.1, 11.6], "r²SCAN+rVV10": [0.49, 0.49, 9.5, 10.3, 10.9], "optB88-vdW": [0.35, 0.35, 11.0, 11.6, 11.9], "RPBE": [0.21, 0.21, 12.6, 12.8, 13.0], "log10_prefactor": 14.7}, {"step": "Mo* → Mo(s)", "values": "as above"}]}, "by_thermodynamics": {"about": "Each reactant's most favourable overall reaction by itself or with the film, whatever its rate, among the calculated solids and this network's gases, by rev-vdW-DF2's free energy at 300 °C.", "MoH2(EtCp)2": {"reaction": "27 Mo(s) + MoH2(EtCp)2(g) → 14 Mo2C(s) + 10 H2(g)", "electronic energy, and free energy at 200, 300 and 400 °C with each gas at 1 bar, in eV": {"rev-vdW-DF2": [-7.38, -14.75, -15.79, -16.87], "r²SCAN+rVV10": [-5.66, -13.03, -14.07, -15.15], "optB88-vdW": [-6.74, -14.11, -15.15, -16.23], "RPBE": [-3.72, -11.09, -12.13, -13.21]}, "agreement": "The functionals agree on the sign at 300 °C, where they differ by up to 3.66 eV, or 26% of its mean size."}, "chd": {"reaction": "12 Mo(s) + chd(g) → 6 Mo2C(s) + 4 H2(g)", "electronic energy, and free energy at 200, 300 and 400 °C with each gas at 1 bar, in eV": {"rev-vdW-DF2": [-3.73, -6.25, -6.57, -6.91], "r²SCAN+rVV10": [-3.1, -5.63, -5.95, -6.29], "optB88-vdW": [-3.42, -5.94, -6.26, -6.61], "RPBE": [-1.94, -4.47, -4.79, -5.13]}, "agreement": "The functionals agree on the sign at 300 °C, where they differ by up to 1.78 eV, or 30% of its mean size."}}, "decomposition_in_the_gas": {"method": "Single points in Gaussian bases in our DFT code, on PBE0-D3(BJ) structures, for the single steps that a search with the learned potential OrbMol-v2 found likeliest. Saddles have transition-state theory's rates, and bonds that break without one a ceiling, from rejoining at every collision. The rates are for 10 Pa of the vapour in 100 Pa of N2, and are forward ones alone, so less is lost where the products rejoin. Surfaces, chains and routes of several steps aren't counted, and can be far faster. Against 5 measured rates of silanes' and aluminium alkyls' eliminations at high pressure, the rates were off by a mean factor of 18.1 in ωB97M-V, 19.8 in PBE0-D3(BJ) and 86.0 in r²SCAN-D4. As free-energy barriers, in ωB97M-V, 8 differences between them of over 0.2 eV (0.68 on average) were 29% off, and 100% had the right sign. So ωB97M-V missed our pass mark (tenfold, with differences under 50% off and 85% right in sign). No transition metal's rate was checked, nor the slowing at low pressure. These rates aren't in the simulation.", "MoH2(EtCp)2": {"fastest_at_400_°C": "MoH2(EtCp)2 → Mo(EtCp)2 + H2", "doubts": ["Some of these results are doubtful; see the notes after them."], "log10 of a ceiling on the calculated channels' forward rate per second at 200, 300 and 400 °C": {"ωB97M-V": [5.8, 6.7, 6.8], "PBE0-D3(BJ)": [5.5, 6.7, 6.8], "r²SCAN-D4": [5.2, 6.6, 6.8], "ωB97M(2)": [2.7, 5.3, 6.6]}, "notes_on_the_results": {"doubts": ["The fastest channel, MoH2(EtCp)2 → Mo(EtCp)2 + H2, needs a change of spin, so its real rate may be lower by many powers of ten."]}}, "chd": {"fastest_at_400_°C": "chd → cyclo[CH2CHCHCHCHCH] + H", "doubts": ["A molecule with a ring or a multiple bond often falls apart fastest by a shift of hydrogen, a retro-ene step or its ring's opening, which the total lacks."], "log10 of a ceiling on the calculated channels' forward rate per second at 200, 300 and 400 °C": {"ωB97M-V": [-17.9, -11.9, -7.6], "PBE0-D3(BJ)": [-15.8, -10.2, -6.2], "r²SCAN-D4": [-14.8, -9.3, -5.4], "ωB97M(2)": [-18.4, -12.3, -7.9], "CCSD(T)": [-18.5, -12.3, -8.0]}}}}, "simulated_growth": {"about": "Simulated every 25 °C. Growth is the metal's atoms a nm² in the last cycle, and counts from 0.15. It's unlimited, as in chemical vapour deposition, if it's over 30 or if a dose of the precursor by itself still deposits over a quarter as much after 200 to 1,900 s of it, on the shared steps, which lack any traps or routes that this cycle's add. That deposit may then still be changing, by tenfold or more. What one reactant deposits otherwise is named at about that share, and etching is a net loss of the metal. Such rates assume an endless supply of gas. Self-limited growth needn't be saturated, since the cycle may clear the residues that stop a reactant by itself. A window is where growth is self-limited, the metal's share of the deposit is within 9 at.% of the film's, the precursor doesn't go on depositing with its residues, and no foreign solid is named. One is named only if it's favoured at the end of every dose (in unlimited growth, of the precursor's), among the elements and the incomplete set of compounds, nearly all binary, that were calculated. The face also has to hold over one atom a nm² of each of its foreign elements, even if only in whole ligands, so a solid may be favoured within a window too. Of several, the one that gains most for each of its atoms is named, though another may be more stable. All four functionals put every checked deposition from a halide, a carbonyl or RuO4 too far uphill, by about half of its enthalpy's mean size, so a lack of growth, or etching, may be false even where they agree.", "doubt": "As the precursor lands, a ligand already lets go of much of its hold on the metal, so its binding includes that, and its first barriers aren't those of the whole molecule. Whether a search finds such a form is partly chance, and can make similar precursors' binding differ by over 2 eV. The precursor's carbon has no sink in the model's main runs, so any that stays shuts the face, and limits the growth by assumption. A lack of deposition by the precursor alone, or a window's upper end, is therefore no sign that it's stable. In the other limit, if its carbon can also become graphite with no barrier, which may be too easy, the precursor alone first goes on depositing at 200 °C in rev-vdW-DF2. Only bare C atoms and chains become graphite, so any other fragments can jam the face, and delay that by over 100 K.", "rev-vdW-DF2": {"outcomes": {"50 to 200 °C": "no growth of Mo, with solid MoC favoured", "225 to 650 °C": "no growth of Mo, with solid C favoured"}, "°C": [100, 150, 200, 250, 300, 350, 400], "Mo in a cycle": [0, 0, 0, 0, 0, 0, 0], "Mo from the precursor alone, with no sink for its carbon": [0, 0, 0, 0, 0, 0, 0], "Mo from the precursor alone, if its residues can form solids, and its carbon graphite, with no barrier": [0, 0, 0.97, 1.9, 5.7, 57, 470], "C left in broken ligands by its first dose": [24, 24, 25, 25, 25, 24, 22], "at_400_°C_where_the_cycles_give_no_growth": {"left_on_each_nm2": {"CCCHCHCCC*": 2.4, "C2*": 2.0, "C*": 0.47}}}, "r²SCAN+rVV10": {"outcomes": {"50 to 75 °C": "no growth of Mo, with solid MoC favoured", "100 to 175 °C": "no growth of Mo, with solid C favoured", "200 °C": "no growth of Mo, with solid MoC favoured", "225 to 650 °C": "no growth of Mo, with solid C favoured"}, "°C": [100, 150, 200, 250, 300, 350, 400], "Mo in a cycle": [0, 0, 0, 0, 0, 0, 0], "Mo from the precursor alone, with no sink for its carbon": [0, 0, 0, 0, 0, 0, 0], "Mo from the precursor alone, if its residues can form solids, and its carbon graphite, with no barrier": [0, 0, 0, 1.8, 2.0, 6.0, 48], "C left in broken ligands by its first dose": [23, 24, 24, 25, 25, 24, 22], "at_400_°C_where_the_cycles_give_no_growth": {"left_on_each_nm2": {"CCCHCHCCC*": 2.7, "C2*": 1.7, "C*": 0.2}}}, "optB88-vdW": {"outcomes": {"50 to 225 °C": "no growth of Mo, with solid MoC favoured", "250 to 650 °C": "no growth of Mo, with solid C favoured"}, "°C": [100, 150, 200, 250, 300, 350, 400], "Mo in a cycle": [0, 0, 0, 0, 0, 0, 0], "Mo from the precursor alone, with no sink for its carbon": [0, 0, 0, 0, 0, 0, 0], "Mo from the precursor alone, if its residues can form solids, and its carbon graphite, with no barrier": [0, 0, 0.41, 1.8, 3.1, 25, 210], "C left in broken ligands by its first dose": [24, 24, 25, 25, 25, 24, 22], "at_400_°C_where_the_cycles_give_no_growth": {"left_on_each_nm2": {"CCCHCHCCC*": 2.5, "C2*": 1.9, "C*": 0.55}}}, "RPBE": {"outcomes": {"50 to 100 °C": "no growth of Mo, with solid Mo2C favoured", "125 °C": "unlimited growth, with solid Mo2C favoured", "150 to 225 °C": "no growth of Mo, with solid Mo2C favoured", "250 to 425 °C": "no growth of Mo, with solid C favoured; the precursor by itself deposits more if its residues can form Mo2C", "450 to 650 °C": "no growth of Mo, with solid Mo2C favoured; the precursor by itself deposits more if its residues can form Mo2C"}, "°C": [100, 150, 200, 250, 300, 350, 400], "Mo in a cycle": [0, 0.018, 0.01, 0, 0, 0, 0], "Mo from the precursor alone, with no sink for its carbon": [0.14, 0.048, 0.032, 0, 0, 0, 0], "the same if its residues can form solids": [0.14, 0.021, 0, 7.5, 8.7, 92, 820], "Mo from the precursor alone, if its residues can form solids, and its carbon graphite, with no barrier": [0.024, 46, 110, 440, 5300, 45000, 87000], "still_changing_in_the_last_cycle": "75, 125 to 150 and 525 to 650 °C", "earlier_cycles_that_did_grow_where_the_last_doesn't,_if_ten_or_more": {"150 °C": 38}, "C left in broken ligands by its first dose": [15, 13, 13, 13, 14, 14, 12], "at_100_°C_where_the_cycles_give_no_growth": {"left_on_each_nm2": {"C2*": 1.9, "CCHCHCC*": 1.8, "H*": 0.26, "Mo(cyclo[C(CHCH3)CHCHCHCH])(EtCp)*": 0.16}, "most_limiting_step": "Mo(cyclo[C(CHCH3)CHCHCHCH])(EtCp)* → Mo(EtCp)* + cyclo[C(CHCH3)CHCHCHCH]*, in the dose and purge of chd. Its barrier on the bare face is 0.49 eV. Made ten times faster both ways, it raises the growth a few cycles later from 0.00051 to 0.0043, the most of 15 tried that pile up no residue. Over the last 20 of 200 more cycles the mean growth is 0.12 with that haste, and 0.0044 without."}}, "rev-vdW-DF2, if every adsorbate crowds every other": {"50 to 200 °C": "no growth of Mo, with solid MoC favoured", "225 to 650 °C": "no growth of Mo, with solid C favoured"}}, "one_simulated_cycle": {"about": "Cycle 100 of rev-vdW-DF2's simulation at 400 °C, on each nm². Only the largest amounts are given.", "doses": [{"dose": "MoH2(EtCp)2", "gases_given_off_less_taken_up": {}, "left_after_its_purge": {"CCCHCHCCC*": 2.4, "C2*": 2.0, "C*": 0.47}}, {"dose": "chd", "gases_given_off_less_taken_up": {}, "left_after_its_purge": {"CCCHCHCCC*": 2.4, "C2*": 2.0, "C*": 0.47}}]}, "simulated_window_up_to_400_°C": {"rev-vdW-DF2": "none", "r²SCAN+rVV10": "none", "optB88-vdW": "none", "RPBE": "none", "agreement": "No functional has one.", "rev-vdW-DF2, if every adsorbate crowds every other": "none"}}